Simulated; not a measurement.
{"formula": "AgSeO4", "space_group": "C2/c", "property": "electronic permittivity and Born charges", "method": {"name": "HSE06 perturbation theory, with the ions held, on the structure from r²SCAN, in its magnetic order", "program": "dft", "known_error": "In our tests of HSE06 on 15 magnetic insulators, beside four in which it gave no value or didn't finish, the electronic permittivity was typically 6% from the measured one, and no crystal's mean error was much over 10%, except in two compounds of Eu, whose values were 20 and 51% too high, but no tested crystal had a moment on a 4d or 5d metal."}, "notes": ["The indices and the reflectance, at normal incidence, hold well below the gap and above the vibrations, and the polarisability is by Clausius and Mossotti's relation. A single permittivity is a mean over directions, and the single index and the reflectance follow from the mean electronic permittivity. The principal indices are listed lowest first, and the birefringence is their spread.", "Tensors have x along a and y in the plane of a and b, and a Born tensor is that of the atom at its site's listed position, with a row for each direction of the field. An element's sites are numbered in the structure's order.", "The structure's stability wasn't tested in HSE06.", "The remaining notes are on the crystal's structure and ground state.", "r²SCAN can choose the wrong magnetic order, or give one to a crystal that really has none."], "caution": "Some of these results are doubtful; see the notes after them.", "values": {"electronic_permittivity": 3.73, "refractive_index": 1.93, "principal_refractive_indices": [1.745, 1.968, 2.064], "birefringence": 0.32, "reflectance_below_the_gap": 0.101, "electronic_polarisability_Å3_per_formula_unit": 10.6, "electronic_permittivity_tensor": [[4.05, 0, -0.19], [0, 3.04, 0], [-0.19, 0, 4.08]], "born_charges_e": [{"site": "Ag", "mean": 2.3, "tensor": [[2.72, 0.57, 0.21], [0.93, 1.52, 0.5], [-0.53, 0.45, 2.67]]}, {"site": "Se", "mean": 4.08, "tensor": [[4.3, 0, -2.11], [0, 3.74, 0], [1.68, 0, 4.21]]}, {"site": "O1", "mean": -1.61, "tensor": [[-1.73, -0.45, 1.15], [-0.28, -1.21, 0.63], [0.38, 0.58, -1.89]]}, {"site": "O2", "mean": -1.58, "tensor": [[-1.78, -0.7, -0.2], [-0.75, -1.42, -0.53], [-0.95, -0.72, -1.55]]}]}, "structure": {"cell": {"a": 8.368, "b": 5.424, "c": 8.228, "beta": 95.35}, "sites": [["Ag", "4c", 0.25, 0.25, 0], ["Se", "4e", 0, 0.0831, 0.25], ["O", "8f", 0.0139, 0.2545, 0.0853], ["O", "8f", 0.1657, 0.0849, 0.7722]], "relaxed_in": "r²SCAN", "starting_structure": "a calculated one, made by putting other elements into a structure from the Materials Project or the Crystallography Open Database and relaxing it with the learned potential PET-OMat"}, "ground_state": {"method": "r²SCAN", "program": "dft", "energy_above_hull_meV_per_atom": 19, "magnetic_order": "ferromagnetic"}, "notes_on_the_results": {"notes": ["Where the gap without exact exchange is narrow or closed, as it is here, HSE06's electronic permittivity can be far off.", "The remaining notes are on the crystal's structure and ground state.", "The crystal's relaxation moved far from the starting structure.", "Without a U, the gap in r²SCAN of a compound with moments on an open d shell can be several times too narrow."]}, "run_times": {"this_property": ["HSE06 single point (12 atoms, 30 k-points, spin-polarised): 15 s on 16 vCPUs (AMD EPYC).", "HSE06 DFPT permittivity and Born charges with their ground state (12 atoms, 30 k-points, further k-points of its own for the field's response, spin-polarised): 1.9 min on 32 vCPUs (AMD EPYC).", "Together these used 66 vCPU-minutes."]}}